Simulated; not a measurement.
{"formula": "NbRuGa", "space_group": "P6_3/mmc", "property": "orbital make-up of the electronic states", "method": {"name": "r²SCAN, with Löwdin's projections of the states", "program": "our DFT code", "known_error": "In our tests on 61 crystals, our DFT code and VASP agreed within 0.05 eV on a centre and 1 point on a share nine times in ten, but another choice of orbitals often changes a share by 10 to 60% of itself, and typically moves a centre by 0.1 eV, or by 0.3 for an early metal's d and 0.7 for a metal's p."}, "notes": ["Our DFT code projects the states on free atoms' orbitals, made orthogonal by Löwdin's method, and our own script averages over energy, so counts and shares are approximate.", "A shell's centre is the mean energy of the middle 80% of its filled states, over all its element's atoms, and its marks are the means around their 10% and 90% points. Its count includes its share of the bonds, so a formally empty shell has one too.", "Energies are from the Fermi level, and states are counted down to −12 eV, or −17 for Nb 4d, Ga 4s and Ga 4p. A shell may have gaps between its marks, so its centre is a mean and needn't be a level. Weight in a distant band can pull a mark far out, and the centre too.", "Densities of states are of both spins, and are converged to about 5%, except beside narrow peaks and in dips. Those at the Fermi level are averaged over about 0.1 eV, so beside a steep edge they take in its tail.", "The rest of the states lies in shells that aren't named, such as most elements' outer s, or in no orbital, as between the atoms. Most metals' empty p shells aren't projected on, so their neighbours' counts and shares take in part of that weight."], "values": {"filled_shells": {"Nb 4d": {"electrons_per_atom": 4.1, "centre_eV": -2.52, "lower_mark_eV": -5.5, "upper_mark_eV": -0.5}, "Ru 4d": {"electrons_per_atom": 7.4, "centre_eV": -2.26, "lower_mark_eV": -4.4, "upper_mark_eV": -0.5}, "Ga 4s": {"electrons_per_atom": 1.0, "centre_eV": -7.38, "lower_mark_eV": -8.6, "upper_mark_eV": -4.0}, "Ga 4p": {"electrons_per_atom": 2.2, "centre_eV": -3.21, "lower_mark_eV": -5.5, "upper_mark_eV": -0.7}}, "states_at_the_fermi_level_per_eV_per_atom": 0.52, "mean_states_per_eV_per_atom_in_ranges_from_the_fermi_level": {"−1.5 to 0 eV": 0.92, "−0.3 to 0 eV": 0.73, "0 to 0.3 eV": 0.45, "0 to 1.5 eV": 0.52}, "shares_at_the_fermi_level_percent": {"Ru 4d": 49, "Nb 4d": 37, "Ga 4p": 9, "Ga 4s": 1, "the rest": 4}, "states_at_the_fermi_level_per_eV_per_atom_of_its_element": {"Nb 4d": 0.59, "Ru 4d": 0.78, "Ga 4s": 0.008, "Ga 4p": 0.14}}, "structure": {"cell": {"a": 4.425, "c": 5.343}, "sites": [["Nb", "2a", 0, 0, 0], ["Ru", "2c", "1/3", "2/3", 0.25], ["Ga", "2d", "1/3", "2/3", 0.75]], "relaxed_in": "r²SCAN", "starting_structure": "a calculated one from the Alexandria database"}, "ground_state": {"method": "r²SCAN", "program": "our DFT code", "energy_above_hull_meV_per_atom": 128, "magnetic_order": "none"}, "notes_on_the_results": {"notes": ["Within 1.5 eV of the Fermi level the density of states, per eV and atom and averaged over about 0.1 eV, is highest (1.21) at −0.85 eV. It stays above half of that from −1.38 to −0.08 eV. Within 1.5 eV of the Fermi level it is lowest (0.38) at +0.45 eV."]}, "run_times": {"this_property": ["Our DFT code, r²SCAN single point with density of states (6 atoms, 567 k-points, 3,468-point k-mesh for the density of states): 33 s on 4 vCPUs (Intel Xeon)."]}}